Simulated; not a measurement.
{"formula": "CoTiO3", "space_group": "R-3", "property": "relaxed structure and ground state", "method": {"name": "vdW-DF3-opt2", "program": "VASP 6.6.1", "in_general": "The crystal is relaxed with density functional theory in VASP, a plane-wave PAW code, using vdW-DF3-opt2, a nonlocal van der Waals functional, with spin. DFT starts from a learned potential's guess (PET-MAD or PET-OMat) where that lies near the starting structure, and from the starting structure too where the guess goes far. A few collinear magnetic orders are tried wherever a moment survives, and the relaxation keeps the starting symmetry unless such an order lowers it. All this is at 0 K, for perfectly ordered crystals, without zero-point energy, spin–orbit coupling or a Hubbard U. VASP gives the energies, forces and stresses, and our own optimiser moves the atoms and the cell, with the stress corrected for the finite cutoff.", "caveats": ["This functional's exchange is a GGA's, which makes a magnetic insulator's gap far too narrow, or closes it. In our test rev-vdW-DF2 gave NiCl₂ 1.0 eV, where HSE06 gave 4.2.", "The ground state's runs didn't search the filling of the open d or f shell, so a state of lower energy, perhaps with a gap, may have been missed."]}, "notes": ["This functional's exchange is a GGA's, which makes a magnetic insulator's gap far too narrow, or closes it. In our test rev-vdW-DF2 gave NiCl₂ 1.0 eV, where HSE06 gave 4.2."], "structure": {"cell": {"a": 5.019, "c": 13.877}, "sites": [["Co", "6c", 0, 0, 0.1492], ["Ti", "6c", 0, 0, 0.3543], ["O", "18f", 0.0182, 0.3645, 0.9199]], "relaxed_in": "vdW-DF3-opt2", "starting_structure": "a measured one from the Crystallography Open Database", "before_relaxation": {"space_group": "R-3", "cell": {"a": 5.065, "c": 13.92}, "sites": [["Co", "6c", 0, 0, 0.1451], ["Ti", "6c", 0, 0, 0.3535], ["O", "18f", 0.0203, 0.3777, 0.9217]]}}, "values": {"volume_Å3_per_atom": 10.09, "density_g_per_cm3": 5.09, "formation_energy_eV_per_atom": -2.274, "band_gap_eV": 0.0, "magnetic_order": "antiferromagnetic", "net_spin_moment_μB_per_formula_unit": 0.0, "largest_atomic_spin_moment_μB": 2.41}, "measured": ["Measured at an unlisted temperature: a = 5.065 Å and c = 13.920 Å (Newnham et al., Acta Crystallographica 17, 240, 1964; COD 2310633). The relaxed volume is 2.1% smaller. In the measured cell, the relaxed fractional coordinates put every atom within 0.07 Å of its measured place."], "notes_on_the_results": {"notes": ["Relaxed CoTiO₃: space group R-3, 10 atoms in the primitive cell, 10.09 Å³ per atom, 5.09 g/cm³", "Neighbours: Co has 6 O (3 at 2.03 and 3 at 2.12 Å) [CoO₆ octahedron, angles 79 to 99°]. Ti has 6 O (3 at 1.88 and 3 at 2.09 Å) [TiO₆ octahedron, uneven bonds, angles 80 to 102°]. O has 2 Ti at 1.88 and 2.09 Å and 2 Co at 2.03 and 2.12 Å. The shortest Co–Ti distance is 2.85 Å, Co–Co 2.94 Å and Ti–Ti 2.96 Å.", "Formation energy: −2.274 eV per atom, from ferromagnetic hcp Co (space group P6_3/mmc), ω-Ti (space group P6/mmm; vdW-DF3-opt2 puts this form 12 meV per atom lower than hcp Ti) and O₂ molecules.", "Magnetism: undecided, since the lowest states are too close to rank with confidence. One has a net moment of 3.0 μB per formula unit, and the results here are for another, which is antiferromagnetic, with no net moment. Spins are parallel out to 2.94 Å, and opposed in all of the Co–Co pairs at 4.14 Å and in none at 5.02 Å. The spins form alternating (001) layers, 4.6 Å apart. The moments within atomic spheres, whose radii are about 0.4 of each atom's shortest bond and so grow with it, are Co ±2.41, Ti ±0.06, O ±0.09 μB.", "This is the lowest state found from 14 collinear starts. On the structure relaxed from parallel spins, rougher runs with fewer k-points give the states these energies in meV per Co, by the share of Co–Co pairs that are opposed: this order (none at 2.94 Å and all at 4.14 Å), −5.5; parallel, 0; 1/6 at 2.94 Å and all at 4.14 Å, +13.2; 1/3 at 2.94 Å and none at 4.14 Å, +29; all at 2.94 Å and all at 4.14 Å, +105. With the full k-points, and relaxed only where that promised a gain, this state lies 5.0 meV per Co below parallel spins. Relaxing this order promised next to no gain, so its structure is the one to which the parallel start relaxed. The list leaves out further states, from +30 up.", "The Co ions lie on a symmetry axis with their d level partly filled. Uniform strains that split it led to no clearly lower state, but no run started from a Jahn–Teller distortion that alternates from ion to ion. So vdW-DF3-opt2 could have missed a gap that needs such a distortion, or an order of the orbitals or charges.", "Band gap (vdW-DF3-opt2): none, so it is a metal. The density of states at the Fermi level, averaged over about 0.1 eV, is 0.47 per eV per atom."]}, "run_times": {"this_calculation": ["VASP, vdW-DF3-opt2 single point, 13 runs (10 atoms): from 45 s (162 k-points, light settings) to 5.8 min (98 k-points, spin-polarised, light settings) on 16 vCPUs, summing to 30 min.", "VASP, vdW-DF3-opt2 single point, 12 runs (spin-polarised): from 99 s (20 atoms, 49 k-points, light settings) to 24 min (40 atoms, 64 k-points, light settings) on 32 vCPUs, summing to 97 min.", "The learned potential PET-OMat, finite-difference Hessian to precondition DFT's relaxation, 3 runs: from 8 s (10 atoms) to 13 s (20 atoms) on 4 vCPUs (AMD EPYC), summing to 31 s.", "VASP, vdW-DF3-opt2 relaxation, 2 runs (10 atoms, 6×6×6 k-mesh): 6.2 min (6 steps) and 8.6 min (spin-polarised, 4 steps) on 16 vCPUs (Intel Xeon).", "VASP, vdW-DF3-opt2 relaxation (20 atoms, 96 k-points, spin-polarised, 6 steps): 29 min on 32 vCPUs (Intel Xeon).", "VASP, vdW-DF3-opt2 single point with band energies (20 atoms, 256 k-points, bands at 118 k-points, spin-polarised): 22 min on 32 vCPUs (Intel Xeon).", "Together these used 90 vCPU-hours."]}}